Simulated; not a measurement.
{"formula": "K2Sn3I8", "space_group": "C2/m", "property": "electric field gradients and quadrupole couplings", "method": {"name": "r²SCAN+rVV10", "program": "dft", "known_error": "In our tests on 74 crystals, 83 quadrupole couplings of various elements lay typically 10% from the measured ones, and within 25% four times in five, though small ones can be far off."}, "notes": ["The gradients are for atoms at rest. Vzz is the tensor's principal value of largest size. A coupling is the size of eQVzz/h, for the isotope's tabulated quadrupole moment Q (Stone, IAEA, INDC(NDS)-0833, 2021). A site's number counts its element's sites in the structure's order.", "Spin–orbit coupling is left out, which can move the gradients at and beside Sn and I. In our tests it moved some heavy elements' by next to nothing, and Bi's in Bi₂Se₃ by over half.", "The remaining notes are on the crystal's structure and ground state.", "The gap of a halide in r²SCAN+rVV10 is typically 25 to 35% too narrow, by our tests.", "With spin–orbit coupling a gap in r²SCAN+rVV10 is usually too narrow, so it needn't be nearer the real one than the gap without."], "values": {"sites": {"K": {"Vzz_1e21_V_per_m2": -0.88, "asymmetry": 0.23, "isotope": "39K", "quadrupole_coupling_size_MHz": 1.29, "highest_NQR_line_MHz": 0.65}, "Sn1": {"Vzz_1e21_V_per_m2": 2.66, "asymmetry": 0.01}, "Sn2": {"Vzz_1e21_V_per_m2": -0.95, "asymmetry": 0.63}, "I1": {"Vzz_1e21_V_per_m2": 7.5, "asymmetry": 0.11, "Vzz_axis": "along its bonds to K and Sn", "isotope": "127I", "quadrupole_coupling_size_MHz": 125, "highest_NQR_line_MHz": 37.4}, "I2": {"Vzz_1e21_V_per_m2": -30.5, "asymmetry": 0.08, "Vzz_axis": "at 89° to its shortest bond (to Sn)", "isotope": "127I", "quadrupole_coupling_size_MHz": 507, "highest_NQR_line_MHz": 152}, "I3": {"Vzz_1e21_V_per_m2": -20.9, "asymmetry": 0.11, "Vzz_axis": "towards a neighbouring K", "isotope": "127I", "quadrupole_coupling_size_MHz": 348, "highest_NQR_line_MHz": 104}}}, "structure": {"cell": {"a": 17.09, "b": 9.011, "c": 7.916, "beta": 107.13}, "sites": [["K", "4i", 0.2554, 0, 0.8311], ["Sn", "2a", 0, 0, 0], ["Sn", "4h", 0, 0.2561, 0.5], ["I", "4i", 0.1174, 0, 0.3963], ["I", "4i", 0.3859, 0, 0.5656], ["I", "8j", 0.1099, 0.2477, 0.9001]], "relaxed_in": "r²SCAN+rVV10", "starting_structure": "a calculated one from the Alexandria database"}, "ground_state": {"method": "r²SCAN+rVV10", "program": "dft", "energy_above_hull_meV_per_atom": 31, "magnetic_order": "none"}, "notes_on_the_results": {"notes": ["By Löwdin's projections, I1's p orbital along the axis of Vzz holds 1.75 electrons, and the two across it 1.79 each on average; I2's p orbital along the axis of Vzz holds 1.94 electrons, and the two across it 1.70 each on average; I3's p orbital along the axis of Vzz holds 1.93 electrons, and the two across it 1.74 each on average. These counts move charge from anions to cations, so they compare only between sites with like neighbours, and to about 0.03 electron. In our tests such counts followed large changes of a gradient, but not always those of about 10%."]}, "run_times": {"this_property": ["r²SCAN+rVV10 single point with electric field gradients (13 atoms, 64 k-points): 22 s on 16 vCPUs (Intel Xeon).", "r²SCAN+rVV10 single point (13 atoms, 64 k-points): 12 s on 16 vCPUs (AMD EPYC).", "Together these used 9.1 vCPU-minutes."]}}